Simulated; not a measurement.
{"formula": "Li2Zn(CO3)2", "space_group": "R-3", "property": "orbital make-up of the electronic states", "method": {"name": "r²SCAN, with Löwdin's projections of the states", "program": "our DFT code", "known_error": "In our tests on 61 crystals, our DFT code and VASP agreed within 0.05 eV on a centre and 1 point on a share nine times in ten, but another choice of orbitals often changes a share by 10 to 60% of itself, and typically moves a centre by 0.1 eV, or by 0.3 for an early metal's d and 0.7 for a metal's p."}, "notes": ["Our DFT code projects the states on free atoms' orbitals, made orthogonal by Löwdin's method, and our own script averages over energy, so counts and shares are approximate.", "A shell's centre is the mean energy of the middle 80% of its filled states, over all its element's atoms, and its marks are the means around their 10% and 90% points. Its count includes its share of the bonds, so a formally empty shell has one too.", "What a shell has below the lowest energy that is counted, as in the 2s bands of N, O and F, is left out, so its count can be short.", "In our tests against measurement (in arXiv:1505.05245 and arXiv:2007.11150), r²SCAN put the d states of Zn and Cd 1.6 to 3.2 eV too high.", "Energies are from the valence-band top, and states are counted down to −12 eV, or −17 for Zn 3d. A shell may have gaps between its marks, so its centre is a mean and needn't be a level. Weight in a distant band can pull a mark far out, and the centre too.", "The shares of the highest filled and the lowest empty state are means over any states that are degenerate with them. Those within 0.3 eV can differ, since a flatter band nearby can outweigh that state.", "The rest of the states lies in shells that aren't named, such as most elements' outer s, or in no orbital, as between the atoms. At the lowest empty state it is so large that the named shells are a poor description. Most metals' empty p shells aren't projected on, so their neighbours' counts and shares take in part of that weight.", "The remaining notes are on the crystal's structure and ground state.", "The gap in r²SCAN is typically 20 to 30% too narrow, by our tests."], "values": {"filled_shells": {"Zn 3d": {"electrons_per_atom": 10.0, "centre_eV": -4.07, "lower_mark_eV": -5.4, "upper_mark_eV": -2.3}, "C 2p": {"electrons_per_atom": 1.4, "centre_eV": -6.33, "lower_mark_eV": -7.2, "upper_mark_eV": -4.2}, "O 2p": {"electrons_per_atom": 4.9, "centre_eV": -3.44, "lower_mark_eV": -7.6, "upper_mark_eV": -0.7}}, "shares_within_0.3_eV_of_the_valence_band_top_percent": {"O 2p": 91, "Zn 3d": 8, "the rest": 1}, "shares_within_0.3_eV_of_the_conduction_band_bottom_percent": {"C 2p": 37, "O 2p": 24, "the rest": 39}, "shares_of_the_highest_filled_state_percent": {"O 2p": 91, "Zn 3d": 8, "the rest": 1}, "shares_of_the_lowest_empty_state_percent": {"C 2p": 35, "O 2p": 21, "the rest": 44}}, "structure": {"cell": {"a": 4.686, "c": 15.776}, "sites": [["Li", "6c", 0, 0, 0.2007], ["Zn", "3a", 0, 0, 0], ["C", "6c", 0, 0, 0.4131], ["O", "18f", 0.0192, 0.2838, 0.5856]], "relaxed_in": "r²SCAN", "starting_structure": "a calculated one, made by putting other elements into a structure from the Materials Project or the Crystallography Open Database and relaxing it with the learned potential PET-OMat"}, "ground_state": {"method": "r²SCAN", "program": "our DFT code", "energy_above_hull_meV_per_atom": 19, "magnetic_order": "none"}, "run_times": {"this_property": ["Our DFT code, r²SCAN single point with density of states (11 atoms, 7×7×7 k-mesh, 14×14×14 k-mesh for the density of states): 20 s on 16 vCPUs (Intel Xeon)."]}}